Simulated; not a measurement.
{"formula": "Pb4Sb6S13", "space_group": "C2/m", "property": "effective masses", "method": {"name": "r²SCAN+rVV10 without spin–orbit coupling or phonons, as the bare bands' conductivity masses, averaged over each edge's carriers at 300 K", "program": "The DFT code and BoltzTraP2 26.3.1", "known_error": "In our tests against HSE06 with spin–orbit coupling, r²SCAN's mean masses were 8% off for the electrons of 12 semiconductors and 13% off for the holes of nine, which were mostly too light."}, "notes": ["The layers lie in the ab plane.", "A carrier's mass is the harmonic mean over directions.", "The distance to the next band is the least at one k-point, among the states within 0.1 eV of the edge.", "Spin–orbit coupling on its heavy atoms can change the masses markedly.", "Coordinates of k are in the reciprocal axes of the conventional cell.", "The remaining notes are on the crystal's structure and ground state.", "Without spin–orbit coupling, a narrow gap in r²SCAN+rVV10 of a compound of Sb, Te, Hg or Tl can be too wide as well as too narrow."], "values": {"electron_mass_mₑ": 0.43, "electron_masses_by_direction_mₑ": {"along b": 0.2, "at 7° from a": 0.78, "at 7° from the normal to the ab plane": 1.6}, "electron_mass_within_layers_mₑ": 0.32, "electron_density_of_states_mass_mₑ": 0.6, "effective_density_of_conduction_states_at_300_K_per_cm3": 1.2e+19, "conduction_bottom_at": "zone-boundary point k = (1, 0, −0.5)", "distance_to_the_next_conduction_band_eV": 0.05, "hole_mass_mₑ": 1.1, "hole_masses_by_direction_mₑ": {"along b": 0.39, "at 2° from the normal to the ab plane": 11, "at 2° from a": 29}, "hole_mass_within_layers_mₑ": 0.77, "hole_density_of_states_mass_mₑ": 2.1, "effective_density_of_valence_states_at_300_K_per_cm3": 7.4e+19, "valence_top_at": "zone-boundary point k = (1, 0, −0.5)", "distance_to_the_next_valence_band_eV": 0.03}, "structure": {"cell": {"a": 33.232, "b": 3.926, "c": 23.794, "beta": 132.92}, "sites": [["Pb", "4i", 0.0199, 0, 0.2511], ["Pb", "4i", 0.1337, 0, 0.9894], ["Pb", "4i", 0.1659, 0, 0.4869], ["Pb", "4i", 0.1947, 0, 0.7016], ["Sb", "4i", 0.195, 0, 0.8857], ["Sb", "4i", 0.3357, 0, 0.6743], ["Sb", "4i", 0.3551, 0, 0.851], ["Sb", "4i", 0.4211, 0, 0.3118], ["Sb", "4i", 0.4396, 0, 0.5032], ["Sb", "4i", 0.4922, 0, 0.9093], ["S", "4i", 0.0516, 0, 0.4164], ["S", "4i", 0.0619, 0, 0.013], ["S", "4i", 0.0749, 0, 0.2014], ["S", "4i", 0.0792, 0, 0.6057], ["S", "4i", 0.0914, 0, 0.7786], ["S", "4i", 0.2035, 0, 0.2415], ["S", "4i", 0.2235, 0, 0.4196], ["S", "4i", 0.3065, 0, 0.8934], ["S", "4i", 0.3133, 0, 0.0527], ["S", "4i", 0.3208, 0, 0.2234], ["S", "4i", 0.34, 0, 0.4209], ["S", "4i", 0.3894, 0, 0.6371], ["S", "4i", 0.4563, 0, 0.1303]], "relaxed_in": "r²SCAN+rVV10", "starting_structure": "a calculated one from the Open Quantum Materials Database"}, "ground_state": {"method": "r²SCAN+rVV10", "program": "dft", "energy_above_hull_meV_per_atom": 7, "magnetic_order": "none"}, "run_times": {"this_property": ["r²SCAN+rVV10 single point with band energies, 7 runs (46 atoms, 12 k-points): from 12 s (bands at 1 k-point) to 7.0 min (bands at 320 k-points) on 16 vCPUs (AMD EPYC), summing to 14 min.", "BoltzTraP2, band interpolation and Boltzmann transport (46 atoms, 14 bands, 317 irreducible k-points): 21 s on 4 vCPUs (AMD EPYC).", "Together these used 3.8 vCPU-hours."]}}